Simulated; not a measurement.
{"formula": "Ca2MgWO6", "space_group": "P2_1/c", "property": "point defect", "of": {"defect": "F on O's site", "site": ["O", "4e", 0.2589, 0.7162, 0.4509]}, "method": {"name": "HSE06 supercell at one k-point, with the atoms held where r²SCAN left them after a search in PBEsol, and corrected for its size", "program": "VASP 6.6.1, with our DFT code for the band gap and the permittivities, and pydefect 0.10.1 for the correction", "known_error": "Twenty donors' levels were 0.13 eV from measured ones on average, but the eight deeper than 0.1 eV were 0.3 off and the worst 1.2."}, "notes": ["Charges from +1 to −1 were calculated, in a supercell of 80 atoms whose images lie 10.8 Å apart. There, at one mean-value k-point, away from Γ, VASP relaxed twelve defect structures with PBEsol, and then, with r²SCAN, the best at each charge that the defect held. A relaxation stops, often at its first step in the second functional, once it is predicted to gain under 4 meV more in the first or 8 meV in the second, and that gain is counted. One that runs out of steps may have up to 50 meV left. The size correction (after Kumagai and Oba) uses a static permittivity of 18 to 21 by axis. Of three sites it is on the one that is lowest at a charge of +1, by 0.02 and 0.08 eV in PBEsol. Its other charges were started only there, and on another site its levels may differ.", "Only the nearest neighbours are listed, so longer bonds may be left out.", "In such a compound of W, HSE06's gap may be too wide as well as too narrow, and the levels' depths err with it.", "The remaining notes are on the crystal's structure and ground state.", "In a wide-gap oxide of Ti, V, Nb, Ta, Mo or W, the gap in r²SCAN is typically 0 to 15% below the measured edge of absorption, by our tests."], "caution": "Some of these results are doubtful; see the notes after them.", "structure": {"cell": {"a": 5.402, "b": 5.556, "c": 9.396, "beta": 124.95}, "sites": [["Ca", "4e", 0.2362, 0.0509, 0.7478], ["Mg", "2a", 0, 0, 0], ["W", "2d", 0.5, 0, 0.5], ["O", "4e", 0.17, 0.1953, 0.4563], ["O", "4e", 0.2589, 0.7162, 0.4509], ["O", "4e", 0.3483, 0.0276, 0.2595]], "relaxed_in": "r²SCAN", "starting_structure": "a measured one from the Crystallography Open Database"}, "values": {"host_band_gap_eV": 4.85, "stable_charges": [1, 0], "further_charges_may_be_stable": true, "transition_levels": [{"charges": "+1/0", "above_valence_band_eV": null, "below_conduction_band_eV": null}]}, "ground_state": {"method": "r²SCAN", "program": "our DFT code", "energy_above_hull_meV_per_atom": 0, "magnetic_order": "none"}, "notes_on_the_results": {"notes": ["VASP then ran HSE06 on two of the defect's structures and on the perfect cell, with the atoms held. Those are the states that were stable in r²SCAN or might become so, and the hybrid hasn't tested any other charge. The valence-band top is the perfect cell's highest level, moved by r²SCAN's step from its k-point to the true top, and the gap of 4.8 eV is HSE06's by our DFT code. These values leave out spin–orbit coupling, which narrows the ground state's gap by 0.08 eV.", "As the Fermi level rises through the gap, the defect's charge goes from +1 to 0. (+1/0) isn't settled: at a charge of 0, the study in r²SCAN, with self-interaction taken out, traps its electron, and the hybrid binds it less than that study does, and by under 0.6 eV if at all, on a structure from that study. It isn't known whether the defect can turn negative.", "Counting from the valence-band top, the study from r²SCAN's energies, in the same gap, has (+1/0) at 3.79 eV. That study's energy at a charge of 0 isn't plain r²SCAN's, whose self-interaction tends to spread a carrier. The trapped electron's energy is taken from its orbital, as calculated in the same structure without that carrier.", "At a charge of +1, it has 1 Mg at 2.09 Å, 1 W at 2.22 Å and 3 Ca at 2.39 to 2.78 Å, where O had 1 W at 1.93 Å, 1 Mg at 2.09 Å and 3 Ca at 2.36 to 2.73 Å.", "With self-interaction taken out, the study in r²SCAN traps an electron 1.05 eV from the conduction-band bottom, at a charge of 0. Methods can differ by half an eV or more on such a carrier, even on one structure.", "At a charge of −1 the extra electrons spread widely from each of the search's usual starting structures that settled in PBEsol, whose conduction band lies too low. So four distorted starting structures were relaxed again at a k-point where that band lies 0.06 eV higher. None gave a settled structure with those electrons localised in the gap. A DX centre isn't ruled out.", "These further numbers aren't settled. A state at a charge of 0 isn't counted, since a carrier is bound less than in r²SCAN with its self-interaction taken out. If it is counted, then by HSE06's own states, at +1 and 0, (+1/0) lies 0.58 eV below the conduction-band bottom.", "No starting structure put a second electron into the first one's distortion, so a state with two may lie lower than any here, which would deepen its level or add one."]}, "run_times": {"this_property": ["Our DFT code, r²SCAN single point (20 atoms, 36 k-points): 10 s on 4 vCPUs (AMD EPYC).", "Our DFT code, HSE06 single point with band energies (20 atoms, 24 k-points, bands at 4 k-points): 66 s on 16 vCPUs (AMD EPYC).", "Our DFT code, r²SCAN single point with band energies (20 atoms, 90 k-points, bands at 4 k-points): 12 s on 4 vCPUs (AMD EPYC).", "Our DFT code, r²SCAN DFPT Γ-point phonons, permittivity and Born charges with their ground state (20 atoms, 36 k-points, further k-points of its own for the field's response): 56 s on 16 vCPUs (AMD EPYC).", "pydefect, finite-size charge corrections, 15 runs: 2 to 5 s each on 4 vCPUs, summing to 43 s.", "Its runs, timed or not, include those on the perfect crystal, and the semilocal search for the defect's structures."]}}